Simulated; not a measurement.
{"case": "V in place of Si at the interface of SiO₂ on 4H-SiC(0001)", "method": "The results below are calculated by density functional theory, and not measured. Each follows the name of its functional. The learned potential PET-MAD relaxed 124 starting structures. From its lowest and displacements of the best, r²SCAN in our DFT code (PAW, 500 eV, Gaussian smearing of 0.1 eV) relaxed 31 to 0.02 eV/Å on a shifted 3×3 k-mesh, and gave the listed sites' values on 6×6. The slab has a dipole correction. Its two ends are held, at the distance that PET-MAD's relaxation or else the clean cell gave, unless r²SCAN's stress across it was over 0.3 GPa and so reset that. HSE06, also in our DFT code, ran on the whole cell at r²SCAN's structures. Its value is its difference from r²SCAN on 3×3, added to r²SCAN's. Taking that on 2×2 instead moves the energies and shifts that are given by up to 0.01 eV. A site has spin only where a moment is given, but HSE06 also allows it on the others that have no wide gap. Nothing has spin–orbit coupling.", "check_against_measurements": "This method failed its check against measurements: at Si/SiO₂, r²SCAN missed six segregation energies from silicon's interior by 0.46 eV (root mean square), binding all five donors and acceptors 0.4 to 0.5 eV too weakly, and HSE06 did no better. Four energies that involve the oxide's interior put the dopant 2.5 to 4.6 eV too high there, and five potential steps missed measured changes in the band offset, mostly at unknown densities of dopant, by 1.06 eV, against 0.64 eV for guessing no change. No measurement tested the offsets themselves, which site is lowest, or any interface but SiO₂ on Si and on SiC.", "numerical_checks": "In 13 cases at insulators, r²SCAN single points in VASP came within 0.06 eV of our DFT code's for one segregation energy each and any shift, and a finer k-mesh moved those by up to 0.03 eV. A longer search found one lower site for that energy, of N by 0.18 eV, and a form of Se in Si that only a dense sheet can take.", "limits": "This is one ordered interface at 0 K, with one dopant atom in each cell. It has no steps, dislocations, vacancies, clusters or second phases, which can dominate a real sample, and nothing tests whether so much of the dopant would dissolve.", "interface": "Calculated figures here are r²SCAN's, unless another method is named. The slab has 24 Å of 4H-SiC(0001), at r²SCAN's lattice constant (a = 3.077 Å), under 14 Å of SiO₂. This is its Si face, with no excess carbon. Its top bilayer is turned against the next, so the outer C plane is on a hexagonal site. The oxide strains that face, and stretches some Si–C bonds to 1.95 Å, against 1.89 in the crystal. The crystal is polar, and the clean slab has no carriers to screen that, so an electron's energy in it rises by 0.20 eV/nm towards the oxide. A dopant's carriers can screen this field, which then adds to its shift. The oxide is one small network of SiO₄ tetrahedra, of about 2.3 g/cm³ on average, which stands in for the glass but repeats with the cell. The middle of its widest cage is about 3.1 Å from the nearest atom. No bond dangles, and hydrogen closes both outer faces. The cell has seven Si atoms that bond both to O and to the semiconductor, with which they are counted. They lie in one plane, and each has one O neighbour. It is from 192 networks that were annealed by switching bonds under a model of springs. Of the denser ones, the learned potential PET-MAD picked and annealed four of low energy, and r²SCAN's energies chose among those. A real interface has many local structures, and this is only one. It was relaxed in r²SCAN with its top free, and its outer atoms at both ends are held from then on. Two dozen coolings of 3 ps with PET-MAD, which began at 700 to 1900 K, reached no lower structure (by more than 0.015 eV, once r²SCAN had relaxed the nearest).", "definitions": "The segregation energy is that of the cell with V on the lowest site found at the interface, less that with it on the lowest found in one side's interior, both in place of Si. It is negative where the dopant prefers the interface, which reaches from about 3.6 Å under the boundary to 3.6 Å over it. The boundary is the height at which 4H-SiC, below, meets SiO₂. The energies in sites count from that lowest site at the interface. Every cell is neutral and has one dopant, so in an interior too the dopants form a sheet. Its carriers can pass to the other side, 1 to 2 nm away, so that reference isn't a bulk crystal's at a set Fermi level. The shift, or potential step, is the rise that the dopant gives to the bands of SiO₂ against those of 4H-SiC, from the electrostatic potential at each side's deep atoms. It wasn't tried in place of C or O or as an interstitial, where it may lie lower.", "warnings": ["There is no value at a lower density, so how far the results are from a lone dopant's is untested."], "dopant_density_in_1e14_per_cm2": 1.74, "segregation_energy_eV": {"from the interior of 4H-SiC": {"r2SCAN": -0.78, "HSE06": -0.84}, "from the interior of SiO₂": {"r2SCAN": null, "HSE06": null}}, "potential_step_eV": {"r2SCAN": -0.17, "HSE06": -0.17}, "lowest_site_at_the_interface": {"relaxed_in": "r2SCAN", "place": "the first atomic layer of 4H-SiC", "sort": "in place of Si", "height_over_the_boundary_A": -0.5, "neighbours": "1 O at 1.80 Å and 3 C at 2.01 to 2.02 Å", "replaces_atom": 4, "moment_muB": {"r2SCAN": 1.0}}, "partition_energy_eV": {"inside SiO₂ less inside 4H-SiC": {"r2SCAN": null, "HSE06": null}}, "sites": [{"relaxed_in": "r2SCAN", "place": "the interior of 4H-SiC", "sort": "in place of Si", "height_over_the_boundary_A": -13.4, "neighbours": "4 C at 1.96 to 1.97 Å", "replaces_atom": 71, "moment_muB": {"r2SCAN": 1.0}, "counts_as_the_interface": false, "energy_eV": {"r2SCAN": 0.83}}, {"relaxed_in": "r2SCAN", "place": "the interior of 4H-SiC", "sort": "in place of Si", "height_over_the_boundary_A": -10.9, "neighbours": "4 C at 1.96 to 1.98 Å", "replaces_atom": 57, "moment_muB": {"r2SCAN": 1.0}, "counts_as_the_interface": false, "energy_eV": {"r2SCAN": 0.78, "HSE06": 0.84}}, {"relaxed_in": "r2SCAN", "place": "the fifth atomic layer of 4H-SiC", "sort": "in place of Si", "height_over_the_boundary_A": -5.9, "neighbours": "4 C at 1.96 to 1.98 Å", "replaces_atom": 33, "moment_muB": {"r2SCAN": 1.0}, "counts_as_the_interface": false, "energy_eV": {"r2SCAN": 0.78}}, {"relaxed_in": "r2SCAN", "place": "the third atomic layer of 4H-SiC", "sort": "in place of Si", "height_over_the_boundary_A": -3.2, "neighbours": "4 C at 1.97 to 2.04 Å and 1 Si at 2.99 Å", "replaces_atom": 16, "moment_muB": {"r2SCAN": 1.0}, "counts_as_the_interface": true, "energy_eV": {"r2SCAN": 0.67}, "potential_step_eV": {"r2SCAN": 0.04}}, {"relaxed_in": "r2SCAN", "place": "the first atomic layer of 4H-SiC", "sort": "in place of Si", "height_over_the_boundary_A": -0.7, "neighbours": "1 O at 1.74 Å and 3 C at 1.99 to 2.02 Å", "replaces_atom": 3, "moment_muB": {"r2SCAN": 1.0}, "counts_as_the_interface": true, "energy_eV": {"r2SCAN": 0.39}, "potential_step_eV": {"r2SCAN": -0.17}}, {"relaxed_in": "r2SCAN", "place": "the first atomic layer of 4H-SiC", "sort": "in place of Si", "height_over_the_boundary_A": -0.6, "neighbours": "1 O at 1.75 Å and 3 C at 2.00 to 2.01 Å", "replaces_atom": 7, "moment_muB": {"r2SCAN": 1.0}, "counts_as_the_interface": true, "energy_eV": {"r2SCAN": 0.33}, "potential_step_eV": {"r2SCAN": -0.21}}, {"relaxed_in": "r2SCAN", "place": "the first atomic layer of 4H-SiC", "sort": "in place of Si", "height_over_the_boundary_A": -0.5, "neighbours": "1 O at 1.80 Å and 3 C at 2.01 to 2.02 Å", "replaces_atom": 4, "moment_muB": {"r2SCAN": 1.0}, "counts_as_the_interface": true, "energy_eV": {"r2SCAN": 0.0, "HSE06": 0.0}, "potential_step_eV": {"r2SCAN": -0.17, "HSE06": -0.17}}, {"relaxed_in": "r2SCAN", "place": "the interface", "sort": "in place of Si", "height_over_the_boundary_A": 2.4, "neighbours": "4 O at 1.76 to 1.81 Å", "replaces_atom": 166, "moment_muB": {"r2SCAN": 1.0}, "counts_as_the_interface": true, "energy_eV": {"r2SCAN": 0.31}, "potential_step_eV": {"r2SCAN": 0.06}}, {"relaxed_in": "r2SCAN", "place": "the interior of SiO₂", "sort": "in place of Si", "height_over_the_boundary_A": 6.9, "neighbours": "4 O at 1.77 to 1.78 Å", "replaces_atom": 148, "moment_muB": {"r2SCAN": 1.0}, "counts_as_the_interface": false, "energy_eV": {"r2SCAN": 0.83, "HSE06": 0.69}}, {"relaxed_in": "r2SCAN", "place": "the interior of SiO₂", "sort": "in place of Si", "height_over_the_boundary_A": 8.4, "neighbours": "4 O at 1.76 to 1.79 Å", "replaces_atom": 151, "moment_muB": {"r2SCAN": 1.0}, "counts_as_the_interface": false, "energy_eV": {"r2SCAN": 0.84}}], "change_in_an_electrons_potential_energy": {"about": "In r²SCAN, with the dopant on that lowest site: the median over the other atoms in slices of 4 Å, against the deep atoms of 4H-SiC.", "height_over_the_boundary_A": [-24, -22, -18, -14, -10, -6, -2, 2, 6, 10, 13], "eV": [0.0, 0.0, 0.0, 0.0, 0.0, 0.0, -0.02, -0.14, -0.18, -0.17, -0.17]}, "why_null": ["For r²SCAN's segregation energy from SiO₂, HSE06's segregation energy from SiO₂, r²SCAN's partition energy and HSE06's partition energy: such values for the interior of SiO₂ missed measurements by 2.5 eV or more, so the calculated energies in the oxide are given only in sites."], "structures": {"about": "Cartesian positions in Å, both relaxed in r²SCAN. The doped one has the lowest site at the interface, and began from PET-MAD's relaxed structure. Atoms count from 1.", "cell": [[8.1421, 0.0, 0.0], [-4.0711, 7.0513, 0.0], [0.0, 0.0, 53.0045]], "boundary_z": 31.71, "held_atoms": [127, 128, 129, 130, 131, 132, 133, 134, 135, 136, 137, 138, 139, 140, 141, 142, 143, 144, 145, 146, 147, 152, 155, 157, 167, 168, 169, 184, 185, 192, 200, 204, 209], "clean": ["Si 6.969 1.342 30.853", "Si 3.491 5.376 30.814", "Si 4.032 2.375 30.948", "Si 0.632 6.305 31.010", "Si 1.122 3.301 30.806", "Si 1.724 0.345 30.861", "Si -1.759 4.384 30.957", "C 4.659 4.025 30.287", "C 5.204 0.984 30.384", "C 1.739 4.991 30.256", "C -1.143 6.050 30.363", "C 2.331 2.001 30.229", "C -0.636 3.034 30.238", "C 4.061 7.049 30.206", "Si 4.655 4.021 28.390", "Si 5.217 0.991 28.431", "Si 1.734 5.017 28.373", "Si -1.158 6.041 28.423", "Si 2.328 2.005 28.363", "Si -0.610 3.023 28.366", "Si 4.065 7.046 28.348", "C 6.955 1.336 27.750", "C 3.482 5.356 27.740", "C 4.077 2.340 27.756", "C 0.575 6.373 27.769", "C 1.148 3.343 27.737", "C 1.749 0.322 27.743", "C -1.753 4.376 27.749", "Si 6.964 1.335 25.865", "Si 3.483 5.359 25.859", "Si 4.073 2.342 25.868", "Si 0.574 6.375 25.874", "Si 1.154 3.347 25.859", "Si 1.744 0.324 25.861", "Si -1.752 4.368 25.864", "C 2.317 6.706 25.239", "C 5.812 2.685 25.236", "C 2.902 3.680 25.236", "C 3.487 0.665 25.237", "C -0.006 4.697 25.238", "C 0.572 1.667 25.240", "C -2.916 5.702 25.230", "Si 2.319 6.708 23.346", "Si 5.811 2.682 23.345", "Si 2.903 3.685 23.345", "Si 3.486 0.665 23.345", "Si -0.005 4.697 23.346", "Si 0.575 1.671 23.347", "Si -2.914 5.702 23.342", "C 6.973 1.336 22.711", "C 3.483 5.365 22.710", "C 4.067 2.344 22.709", "C 0.576 6.373 22.709", "C 1.157 3.351 22.713", "C 1.740 0.330 22.710", "C -1.749 4.360 22.709", "Si 6.974 1.337 20.826", "Si 3.484 5.367 20.825", "Si 4.067 2.345 20.825", "Si 0.577 6.374 20.825", "Si 1.158 3.352 20.826", "Si 1.740 0.331 20.825", "Si -1.749 4.360 20.825", "C 4.648 4.024 20.198", "C 5.230 1.002 20.197", "C 1.740 5.031 20.198", "C -1.168 6.039 20.197", "C 2.322 2.009 20.198", "C -0.586 3.016 20.198", "C 4.066 7.046 20.198", "Si 4.649 4.025 18.306", "Si 5.230 1.003 18.306", "Si 1.741 5.032 18.306", "Si -1.167 6.039 18.306", "Si 2.322 2.010 18.306", "Si -0.585 3.017 18.306", "Si 4.067 7.047 18.306", "C 6.975 1.339 17.671", "C 3.486 5.368 17.671", "C 4.067 2.346 17.671", "C 0.578 6.375 17.671", "C 1.159 3.353 17.671", "C 1.741 0.331 17.671", "C -1.748 4.361 17.671", "Si 6.976 1.340 15.786", "Si 3.487 5.369 15.786", "Si 4.068 2.347 15.786", "Si 0.579 6.376 15.786", "Si 1.160 3.354 15.786", "Si 1.742 0.332 15.786", "Si -1.748 4.362 15.786", "C 2.324 6.712 15.158", "C 5.813 2.683 15.159", "C 2.905 3.690 15.159", "C 3.487 0.668 15.159", "C -0.003 4.698 15.158", "C 0.579 1.676 15.158", "C -2.911 5.705 15.159", "Si 2.325 6.714 13.267", "Si 5.814 2.684 13.267", "Si 2.906 3.692 13.267", "Si 3.488 0.670 13.267", "Si -0.002 4.699 13.267", "Si 0.580 1.677 13.267", "Si -2.910 5.706 13.267", "C 6.977 1.341 12.632", "C 3.488 5.370 12.632", "C 4.069 2.348 12.632", "C 0.580 6.378 12.632", "C 1.162 3.356 12.632", "C 1.743 0.334 12.632", "C -1.746 4.363 12.632", "Si 6.978 1.342 10.748", "Si 3.489 5.371 10.748", "Si 4.070 2.349 10.748", "Si 0.581 6.379 10.748", "Si 1.162 3.357 10.748", "Si 1.744 0.335 10.748", "Si -1.746 4.364 10.748", "C 4.652 4.028 10.119", "C 5.233 1.006 10.119", "C 1.744 5.036 10.119", "C -1.164 6.043 10.119", "C 2.326 2.014 10.119", "C -0.582 3.021 10.119", "C 4.070 7.050 10.119", "Si 4.653 4.029 8.230", "Si 5.234 1.007 8.230", "Si 1.745 5.037 8.230", "Si -1.163 6.044 8.230", "Si 2.326 2.015 8.230", "Si -0.582 3.022 8.230", "Si 0.000 0.000 8.230", "C 6.979 1.343 7.600", "C 3.489 5.372 7.600", "C 4.071 2.350 7.600", "C 0.582 6.380 7.600", "C 1.163 3.358 7.600", "C 1.745 0.336 7.600", "C -1.745 4.365 7.600", "H 6.979 1.343 6.500", "H 3.489 5.372 6.500", "H 4.071 2.350 6.500", "H 0.582 6.380 6.500", "H 1.163 3.358 6.500", "H 1.745 0.336 6.500", "H -1.745 4.365 6.500", "Si 2.563 0.728 38.638", "Si -1.927 4.699 34.192", "Si -1.188 3.222 40.634", "Si 5.130 0.750 40.092", "Si 1.075 5.121 44.798", "Si -3.069 6.797 43.094", "Si 3.057 0.269 35.656", "Si 4.075 5.127 45.480", "Si 0.881 3.168 38.466", "Si 5.266 2.321 45.052", "Si 4.109 0.319 43.062", "Si -0.133 2.640 43.527", "Si 6.067 0.109 36.012", "Si -0.469 2.518 35.672", "Si 2.620 5.672 38.613", "Si 2.238 5.508 33.497", "Si -2.927 5.690 40.315", "Si 0.506 1.630 33.084", "Si 3.608 3.040 34.085", "H 4.682 5.982 46.504", "H -0.033 5.369 45.731", "H 5.570 1.345 46.106", "O -1.750 6.455 39.523", "O 4.087 1.193 38.930", "O -1.762 4.517 32.585", "O 0.964 3.048 32.415", "O -1.464 6.823 43.211", "O 4.400 0.659 41.521", "O -0.224 3.769 39.466", "O 3.928 2.509 32.571", "O 2.598 6.550 34.653", "O 0.910 6.026 32.643", "O -2.345 4.309 40.908", "O 1.534 0.516 32.488", "O 0.241 2.743 37.068", "O 2.285 0.479 37.065", "O -1.512 2.813 44.337", "O 4.529 5.576 43.989", "O 0.378 1.120 43.651", "O 2.001 4.269 38.153", "O 3.469 5.469 32.439", "O -3.492 6.573 41.548", "O -0.336 3.011 41.977", "O 0.444 6.744 36.070", "O 4.530 3.593 45.716", "O -1.804 6.224 34.747", "O 2.324 4.043 34.214", "O -0.728 3.915 34.934", "O 4.848 3.941 34.616", "O 3.303 1.703 34.938", "O 1.051 6.228 43.601", "O 7.148 1.357 32.490", "O 2.467 5.239 45.605", "O 0.491 1.647 34.682", "O 6.319 1.827 40.148", "O 2.778 6.615 37.312", "O 4.284 1.660 43.942", "O 1.674 6.361 39.721", "O 1.541 1.866 39.154", "O 4.055 5.384 39.257", "O 6.295 1.707 35.925", "O 0.965 3.634 44.163"], "doped": ["Si 6.940 1.365 30.818", "Si 3.467 5.402 30.804", "Si 4.006 2.400 30.888", "V 0.550 6.358 31.165", "Si 1.097 3.320 30.778", "Si 1.683 0.366 30.796", "Si -1.782 4.400 30.897", "C 4.629 4.053 30.251", "C 5.184 1.050 30.306", "C 1.725 4.997 30.253", "C -1.227 6.067 30.264", "C 2.300 2.022 30.184", "C -0.657 3.054 30.200", "C 4.016 7.075 30.172", "Si 4.626 4.045 28.350", "Si 5.195 1.015 28.383", "Si 1.702 5.050 28.358", "Si -1.190 6.063 28.362", "Si 2.300 2.030 28.318", "Si -0.635 3.044 28.324", "Si 4.033 7.068 28.308", "C 6.932 1.358 27.703", "C 3.450 5.380 27.707", "C 4.049 2.364 27.713", "C 0.549 6.396 27.724", "C 1.122 3.374 27.704", "C 1.716 0.348 27.697", "C -1.782 4.393 27.702", "Si 6.941 1.357 25.820", "Si 3.455 5.381 25.822", "Si 4.047 2.363 25.825", "Si 0.552 6.395 25.830", "Si 1.130 3.373 25.821", "Si 1.717 0.347 25.817", "Si -1.778 4.386 25.819", "C 2.294 6.727 25.196", "C 5.787 2.704 25.191", "C 2.877 3.702 25.196", "C 3.463 0.685 25.195", "C -0.031 4.718 25.196", "C 0.549 1.691 25.197", "C -2.942 5.722 25.190", "Si 2.298 6.726 23.304", "Si 5.789 2.699 23.302", "Si 2.881 3.703 23.304", "Si 3.464 0.683 23.304", "Si -0.027 4.714 23.304", "Si 0.554 1.691 23.305", "Si -2.936 5.720 23.301", "C 6.952 1.354 22.670", "C 3.462 5.383 22.669", "C 4.045 2.362 22.668", "C 0.555 6.391 22.668", "C 1.136 3.369 22.670", "C 1.719 0.348 22.670", "C -1.771 4.378 22.668", "Si 6.956 1.353 20.785", "Si 3.466 5.382 20.784", "Si 4.048 2.360 20.784", "Si 0.559 6.390 20.784", "Si 1.140 3.368 20.785", "Si 1.722 0.346 20.785", "Si -1.767 4.375 20.784", "C 4.631 4.039 20.157", "C 5.212 1.017 20.156", "C 1.722 5.046 20.157", "C -1.185 6.054 20.156", "C 2.304 2.024 20.157", "C -0.604 3.031 20.157", "C 4.049 7.061 20.157", "Si 4.634 4.037 18.266", "Si 5.216 1.015 18.266", "Si 1.726 5.044 18.266", "Si -1.182 6.052 18.266", "Si 2.308 2.023 18.266", "Si -0.600 3.030 18.266", "Si 4.053 7.059 18.266", "C 6.961 1.351 17.631", "C 3.472 5.380 17.631", "C 4.053 2.358 17.631", "C 0.564 6.387 17.631", "C 1.145 3.365 17.631", "C 1.727 0.343 17.631", "C -1.762 4.373 17.631", "Si 6.965 1.349 15.746", "Si 3.476 5.378 15.746", "Si 4.057 2.356 15.746", "Si 0.568 6.386 15.746", "Si 1.149 3.364 15.746", "Si 1.731 0.342 15.746", "Si -1.759 4.371 15.746", "C 2.313 6.721 15.119", "C 5.802 2.692 15.119", "C 2.895 3.699 15.119", "C 3.476 0.677 15.119", "C -0.013 4.707 15.119", "C 0.568 1.685 15.119", "C -2.921 5.714 15.119", "Si 2.317 6.720 13.228", "Si 5.806 2.690 13.228", "Si 2.898 3.698 13.228", "Si 3.480 0.676 13.228", "Si -0.009 4.705 13.228", "Si 0.572 1.683 13.228", "Si -2.917 5.712 13.228", "C 6.970 1.347 12.593", "C 3.481 5.376 12.593", "C 4.062 2.354 12.593", "C 0.573 6.384 12.593", "C 1.154 3.362 12.593", "C 1.736 0.340 12.593", "C -1.754 4.369 12.593", "Si 6.974 1.345 10.709", "Si 3.484 5.375 10.709", "Si 4.066 2.353 10.709", "Si 0.577 6.382 10.709", "Si 1.158 3.360 10.709", "Si 1.740 0.338 10.709", "Si -1.750 4.367 10.709", "C 4.648 4.031 10.080", "C 5.230 1.009 10.080", "C 1.740 5.039 10.080", "C -1.168 6.046 10.080", "C 2.322 2.017 10.080", "C -0.586 3.024 10.080", "C 4.067 7.053 10.080", "Si 4.653 4.029 8.192", "Si 5.234 1.007 8.192", "Si 1.745 5.037 8.192", "Si -1.163 6.044 8.192", "Si 2.326 2.015 8.192", "Si -0.582 3.022 8.192", "Si 0.000 0.000 8.192", "C 6.979 1.343 7.562", "C 3.489 5.372 7.562", "C 4.071 2.350 7.562", "C 0.582 6.380 7.562", "C 1.163 3.358 7.562", "C 1.745 0.336 7.562", "C -1.745 4.365 7.562", "H 6.979 1.343 6.462", "H 3.489 5.372 6.462", "H 4.071 2.350 6.462", "H 0.582 6.380 6.462", "H 1.163 3.358 6.462", "H 1.745 0.336 6.462", "H -1.745 4.365 6.462", "Si 2.604 0.686 38.606", "Si -1.857 4.656 34.140", "Si -1.163 3.192 40.636", "Si 5.140 0.715 40.117", "Si 1.075 5.121 44.798", "Si -3.059 6.795 43.102", "Si 3.149 0.191 35.630", "Si 4.075 5.127 45.480", "Si 0.906 3.140 38.437", "Si 5.266 2.321 45.052", "Si 4.107 0.314 43.073", "Si -0.129 2.634 43.531", "Si 6.156 0.057 36.044", "Si -0.413 2.475 35.631", "Si 2.630 5.651 38.668", "Si 2.366 5.426 33.594", "Si -2.901 5.666 40.323", "Si 0.517 1.621 33.042", "Si 3.697 2.950 34.055", "H 4.682 5.982 46.504", "H -0.033 5.369 45.731", "H 5.570 1.345 46.106", "O -1.748 6.421 39.489", "O 4.130 1.132 38.918", "O -1.713 4.536 32.527", "O 0.969 3.047 32.389", "O -1.459 6.813 43.250", "O 4.366 0.649 41.524", "O -0.213 3.704 39.442", "O 3.954 2.456 32.522", "O 2.793 6.428 34.768", "O 0.984 5.930 32.856", "O -2.297 4.299 40.923", "O 1.537 0.506 32.432", "O 0.289 2.716 37.029", "O 2.367 0.424 37.029", "O -1.512 2.813 44.337", "O 4.529 5.576 43.989", "O 0.379 1.114 43.660", "O 1.995 4.278 38.144", "O 3.507 5.439 32.438", "O -3.451 6.572 41.547", "O -0.304 2.992 41.974", "O 0.537 6.660 36.037", "O 4.531 3.593 45.716", "O -1.738 6.172 34.718", "O 2.415 3.936 34.238", "O -0.661 3.865 34.874", "O 4.936 3.866 34.556", "O 3.418 1.610 34.900", "O 1.060 6.229 43.601", "O 7.145 1.359 32.461", "O 2.467 5.239 45.605", "O 0.546 1.606 34.641", "O 6.322 1.797 40.184", "O 2.804 6.651 37.413", "O 4.284 1.660 43.942", "O 1.693 6.316 39.799", "O 1.595 1.843 39.104", "O 4.058 5.316 39.305", "O 6.356 1.654 35.886", "O 0.965 3.634 44.163"]}, "run_times": ["r²SCAN relaxation in our DFT code, 33 runs (209 atoms): 86 to 998 s each on 16 vCPUs (AMD EPYC).", "search of the dopant's sites with the learned potential PET-MAD (209 atoms): 652 s on 16 vCPUs (AMD EPYC).", "r²SCAN single point in our DFT code, 10 runs (209 atoms): 318 to 593 s each on 32 vCPUs (AMD EPYC).", "r²SCAN single point in our DFT code, 9 runs (209 atoms): 41 to 292 s each on 16 vCPUs (AMD EPYC).", "HSE06 single point in our DFT code, 4 runs (209 atoms): 190 to 384 s each on 32 vCPUs (AMD EPYC).", "HSE06 single point in our DFT code, 3 runs (209 atoms): 451 to 968 s each on 60 vCPUs (Intel Xeon).", "HSE06 single point in our DFT code (209 atoms): 134 s on 16 vCPUs (AMD EPYC).", "r²SCAN band edges of a bulk crystal in our DFT code, 2 runs (8 atoms): 5 to 8 s each on 16 vCPUs (AMD EPYC).", "HSE06 band edges of a bulk crystal in our DFT code (8 atoms): 15 s on 16 vCPUs (AMD EPYC)."]}